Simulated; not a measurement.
{"formula": "NaUS3", "space_group": "P2_1/m", "property": "band gap", "method": {"name": "HSE06, without phonons or spin–orbit coupling", "program": "dft", "known_error": "We have no test on such magnets, and in our tests on four magnetic dioxides of actinides HSE06 missed the measured gap by 0.3 eV on average."}, "notes": ["Whether the gap is direct is judged in the zone of the magnetic cell, which is twice as large as the crystal's primitive cell and folds its bands.", "Spin–orbit coupling, which is left out, splits a partly filled f shell, and may change this gap markedly.", "The remaining notes are on the crystal's structure and ground state.", "A partly filled 5f shell has several states in r²SCAN, and a calculation can end in one that is up to 0.1 eV per atom above the lowest, with another gap and another ranking of the magnetic orders.", "The ground state's moments on uranium are the spins alone, without the orbital moments that spin–orbit coupling brings. The real moments on uranium, and their order, may be quite different, or they may vanish.", "r²SCAN puts the filled 5f levels of uranium too high and the empty ones too low, so the real gap may be much wider than r²SCAN's.", "r²SCAN+rVV10 can choose the wrong magnetic order, or give one to a crystal that really has none."], "structure": {"cell": {"a": 6.937, "b": 4.04, "c": 9.437, "beta": 99.76}, "sites": [["Na", "2e", 0.2053, 0.25, 0.4411], ["U", "2e", 0.352, 0.25, 0.8252], ["S", "2e", 0.0167, 0.25, 0.6986], ["S", "2e", 0.5587, 0.25, 0.3323], ["S", "2e", 0.7069, 0.25, -0.003]], "relaxed_in": "r²SCAN+rVV10", "starting_structure": "a calculated one from the Alexandria database"}, "values": {"band_gap_eV": 2.14, "gap_type": "direct", "least_direct_gap_eV": 2.14, "band_gap_with_spin_orbit_eV": null}, "ground_state": {"method": "r²SCAN+rVV10", "program": "dft", "energy_above_hull_meV_per_atom": 132, "band_gap_eV": 1.02, "band_gap_with_spin_orbit_eV": 0.78, "magnetic_order": "antiferromagnetic"}, "notes_on_the_results": {"notes": ["HSE06 with spin–orbit coupling isn't set up here for magnets. The change that the coupling makes in r²SCAN+rVV10 would leave a gap of 1.90 eV, but what it does to this partly filled shell there needn't hold in HSE06."]}, "run_times": {"this_property": ["HSE06 single point with band energies, 2 runs (20 atoms, 18 k-points, bands at 7 k-points, spin-polarised): 9.3 to 13 min each on 32 vCPUs (Intel Xeon).", "PBEsol+U single point, 2 runs (20 atoms, 6 k-points, spin-polarised): 23 to 99 s each on 4 vCPUs (Intel Xeon).", "PBEsol+U search for the lowest filling of the orbitals (20 atoms, 6 k-points, spin-polarised, light settings): 85 s on 4 vCPUs (Intel Xeon).", "Together these used 12 vCPU-hours."]}}